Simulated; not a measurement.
{"formula": "Ba2OBr2", "space_group": "Ibam", "property": "electric field gradients and quadrupole couplings", "method": {"name": "r²SCAN+rVV10", "program": "dft", "known_error": "In our tests on 74 crystals, 83 quadrupole couplings of various elements lay typically 10% from the measured ones, and within 25% four times in five, though small ones can be far off."}, "notes": ["The gradients are for atoms at rest. Vzz is the tensor's principal value of largest size. A coupling is the size of eQVzz/h, for the isotope's tabulated quadrupole moment Q (Stone, IAEA, INDC(NDS)-0833, 2021).", "The remaining notes are on the crystal's structure and ground state.", "The gap in r²SCAN+rVV10 is typically 20 to 30% too narrow, by our tests."], "structure": {"cell": {"a": 7.181, "b": 13.111, "c": 6.575}, "sites": [["Ba", "8j", 0.187, 0.099, 0], ["O", "4a", 0, 0, 0.25], ["Br", "8j", 0.1551, 0.3527, 0]], "relaxed_in": "r²SCAN+rVV10", "starting_structure": "a calculated one from the Materials Project"}, "values": {"sites": {"Ba": {"Vzz_1e21_V_per_m2": 16.9, "asymmetry": 0.69, "isotope": "137Ba", "quadrupole_coupling_size_MHz": 96.6, "highest_NQR_line_MHz": 52.0}, "O": {"Vzz_1e21_V_per_m2": -0.86, "asymmetry": 0.29, "isotope": "17O", "quadrupole_coupling_size_MHz": 0.533, "highest_NQR_line_MHz": 0.158}, "Br": {"Vzz_1e21_V_per_m2": 3.87, "asymmetry": 0.01, "Vzz_axis": "at 20° to its shortest bond (to Ba)", "isotope": "79Br", "quadrupole_coupling_size_MHz": 28.9, "highest_NQR_line_MHz": 14.4}}}, "ground_state": {"method": "r²SCAN+rVV10", "program": "dft", "energy_above_hull_meV_per_atom": 0, "magnetic_order": "none"}, "notes_on_the_results": {"notes": ["Among the atoms of Br, Vzz lies along 2 different directions.", "By Löwdin's projections, Br's p orbital along the axis of Vzz holds 1.80 electrons, and the two across it 1.82 each on average. These counts move charge from anions to cations, so they compare only between sites with like neighbours, and to about 0.03 electron. In our tests an imbalance of under 0.2 electron followed the gradient poorly."]}, "run_times": {"this_property": ["r²SCAN+rVV10 single point with electric field gradients (10 atoms, 128 k-points): 18 s on 4 vCPUs (AMD EPYC).", "r²SCAN+rVV10 single point (10 atoms, 128 k-points): 21 s on 4 vCPUs (AMD EPYC).", "Together these used 2.6 vCPU-minutes."]}}